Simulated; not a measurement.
{"formula": "MgPt4ZnGa2", "space_group": "R-3m", "property": "orbital make-up of the electronic states", "method": {"name": "r²SCAN, with Löwdin's projections of the states", "program": "our DFT code", "known_error": "In our tests on 61 crystals, our DFT code and VASP agreed within 0.05 eV on a centre and 1 point on a share nine times in ten, but another choice of orbitals often changes a share by 10 to 60% of itself, and typically moves a centre by 0.1 eV, or by 0.3 for an early metal's d and 0.7 for a metal's p."}, "notes": ["Our DFT code projects the states on free atoms' orbitals, made orthogonal by Löwdin's method, and our own script averages over energy, so counts and shares are approximate.", "A shell's centre is the mean energy of the middle 80% of its filled states, over all its element's atoms, and its marks are the means around their 10% and 90% points. Its count includes its share of the bonds, so a formally empty shell has one too.", "In our tests against measurement (in arXiv:1505.05245 and arXiv:2007.11150), r²SCAN put the d states of Zn and Cd 1.6 to 3.2 eV too high.", "Energies are from the Fermi level, and states are counted down to −12 eV, or −17 for Zn 3d, Ga 4s and Ga 4p. A shell may have gaps between its marks, so its centre is a mean and needn't be a level. Weight in a distant band can pull a mark far out, and the centre too.", "Densities of states are of both spins, and are converged to about 5%, except beside narrow peaks and in dips. Those at the Fermi level are averaged over about 0.1 eV, so beside a steep edge they take in its tail.", "The rest of the states lies in shells that aren't named, such as most elements' outer s, or in no orbital, as between the atoms. Most metals' empty p shells aren't projected on, so their neighbours' counts and shares take in part of that weight.", "These states are calculated without spin–orbit coupling, which would split Pt 5d."], "values": {"filled_shells": {"Pt 5d": {"electrons_per_atom": 9.2, "centre_eV": -3.71, "lower_mark_eV": -6.0, "upper_mark_eV": -1.8}, "Zn 3d": {"electrons_per_atom": 10.0, "centre_eV": -7.72, "lower_mark_eV": -8.0, "upper_mark_eV": -6.4}, "Ga 4s": {"electrons_per_atom": 1.2, "centre_eV": -7.95, "lower_mark_eV": -10.1, "upper_mark_eV": -2.8}, "Ga 4p": {"electrons_per_atom": 2.6, "centre_eV": -4.62, "lower_mark_eV": -7.9, "upper_mark_eV": -0.8}}, "states_at_the_fermi_level_per_eV_per_atom": 0.41, "mean_states_per_eV_per_atom_in_ranges_from_the_fermi_level": {"−1.5 to 0 eV": 0.33, "−0.3 to 0 eV": 0.47, "0 to 0.3 eV": 0.34, "0 to 1.5 eV": 0.3}, "shares_at_the_fermi_level_percent": {"Pt 5d": 48, "Ga 4p": 25, "Ga 4s": 6, "the rest": 21}, "states_at_the_fermi_level_per_eV_per_atom_of_its_element": {"Pt 5d": 0.39, "Zn 3d": 0.011, "Ga 4s": 0.092, "Ga 4p": 0.41}}, "structure": {"cell": {"a": 4.368, "c": 21.417}, "sites": [["Mg", "3a", 0, 0, 0], ["Pt", "6c", 0, 0, 0.1281], ["Pt", "6c", 0, 0, 0.3803], ["Zn", "3b", 0, 0, 0.5], ["Ga", "6c", 0, 0, 0.2532]], "relaxed_in": "r²SCAN", "starting_structure": "a calculated one from the Alexandria database"}, "ground_state": {"method": "r²SCAN", "program": "our DFT code", "energy_above_hull_meV_per_atom": 86, "magnetic_order": "none"}, "notes_on_the_results": {"notes": ["Within 1.5 eV of the Fermi level the density of states, per eV and atom and averaged over about 0.1 eV, is highest (0.64) at −0.45 eV. It stays above half of that from −0.62 to +0.18 eV. Within 1.5 eV of the Fermi level it is lowest (0.13) at −0.90 eV."]}, "run_times": {"this_property": ["Our DFT code, r²SCAN single point with density of states (8 atoms, 10×10×10 k-mesh, 18×18×18 k-mesh for the density of states): 24 s on 16 vCPUs (AMD EPYC)."]}}